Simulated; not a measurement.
{"formula": "MgScGaS4", "space_group": "Pnma", "property": "effective masses", "method": {"name": "r²SCAN without spin–orbit coupling or phonons, as the bare bands' conductivity masses, averaged over each edge's carriers at 300 K", "program": "The DFT code and BoltzTraP2 26.3.1", "known_error": "In our tests against HSE06 with spin–orbit coupling, r²SCAN's mean masses were 8% off for the electrons of 12 semiconductors and 13% off for the holes of nine, which were mostly too light."}, "notes": ["A carrier's mass is the harmonic mean over directions.", "The distance to the next band is the least at one k-point, among the states within 0.1 eV of the edge.", "Coordinates of k are in the reciprocal axes of the conventional cell.", "The remaining notes are on the crystal's structure and ground state.", "The gap in r²SCAN is typically 20 to 30% too narrow, by our tests."], "values": {"electron_mass_mₑ": 1.2, "electron_masses_by_direction_mₑ": {"along b": 0.7, "along c": 1.1, "along a": 7.5}, "electron_density_of_states_mass_mₑ": 2.5, "effective_density_of_conduction_states_at_300_K_per_cm3": 9.9e+19, "conduction_bottom_at": "near k = (0.04, 0, 0.42)", "distance_to_the_next_conduction_band_eV": 0.0, "hole_mass_mₑ": 1.1, "hole_masses_by_direction_mₑ": {"along a": 0.66, "along b": 1.4, "along c": 1.7}, "hole_density_of_states_mass_mₑ": 1.4, "effective_density_of_valence_states_at_300_K_per_cm3": 4.2e+19, "valence_top_at": "Γ", "distance_to_the_next_valence_band_eV": 0.0}, "structure": {"cell": {"a": 12.862, "b": 7.454, "c": 6.085}, "sites": [["Mg", "4c", 0.2339, 0.25, 0.4941], ["Sc", "4a", 0, 0, 0], ["Ga", "4c", 0.4097, 0.25, 0.9094], ["S", "4c", 0.0732, 0.25, 0.7495], ["S", "4c", 0.4095, 0.25, 0.2781], ["S", "8d", 0.1657, 0.5101, 0.2437]], "relaxed_in": "r²SCAN", "starting_structure": "a calculated one from the Open Quantum Materials Database"}, "ground_state": {"method": "r²SCAN", "program": "dft", "energy_above_hull_meV_per_atom": 0, "magnetic_order": "none"}, "run_times": {"this_property": ["r²SCAN single point with band energies, 6 runs (28 atoms, 18 k-points): from 9 s (bands at 28 k-points) to 94 s (bands at 320 k-points) on 16 vCPUs (AMD EPYC), summing to 5.6 min.", "r²SCAN single point with band energies (28 atoms, 18 k-points, bands at 1 k-point): 18 s on 4 vCPUs (AMD EPYC).", "BoltzTraP2, band interpolation and Boltzmann transport (28 atoms, 9 bands, 501 irreducible k-points): 11 s on 4 vCPUs (AMD EPYC).", "Together these used 92 vCPU-minutes."]}}